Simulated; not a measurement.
{"formula": "Mn2PdO6", "space_group": "C2/m", "property": "magnetic ground state among collinear orders", "method": {"name": "r²SCAN+U+rVV10 (U = 1.7 eV on Mn)", "program": "dft", "known_error": "On oxides and halides with a U in our tests, it told rightly whether a magnet has a net moment or is an antiferromagnet in 158 of 184, missed measured ordered moments by 0.3 μB on average, and gave an order to 10 of 11 that really have none. Its competing phases and elements may have used one too. Put on one zero, their energies agreed within 0.13 meV per atom in nine of ten, but about one magnetic run in fifty ended in another state."}, "notes": ["The moments are spins alone, and a site's is that within a sphere whose radius is about 0.4 of its atom's shortest bond.", "A label such as O1 counts that element's sites, in the structure's order.", "In our tests on oxides, the gap in r²SCAN with a U missed measured ones by 0.5 eV on average, and was about as often too wide as too narrow."], "caution": "Some of these results are doubtful; see the notes after them.", "structure": {"cell": {"a": 12.155, "b": 2.918, "c": 5.533, "beta": 98.15}, "sites": [["Mn", "4i", 0.331, 0, 0.6625], ["Pd", "2a", 0, 0, 0], ["O", "4i", 0.1646, 0, 0.1114], ["O", "4i", 0.1748, 0, 0.5642], ["O", "4i", 0.4887, 0, 0.7531]], "relaxed_in": "r²SCAN+U+rVV10 (U = 1.7 eV on Mn)", "starting_structure": "a calculated one from the Alexandria database"}, "values": {"magnetic_order": "antiferromagnetic", "kind_of_order_is_decided_in_this_method": true, "net_moment_μB_per_formula_unit": 0.0, "site_moments_μB": {"Mn": [2.71, -2.71], "O1": [0.05, -0.05], "O2": [0.06, -0.06], "O3": [0.04, -0.04]}, "list_of_orders": [{"order": "the ground state's order (spins opposed in none of the Mn–Mn pairs at 2.87 Å, none at 4.70 Å and all at 4.71 Å)", "energy_meV_per_magnetic_atom": -3.8}, {"order": "spins opposed in none of the Mn–Mn pairs at 2.87 Å, all at 4.70 Å and none at 4.71 Å", "energy_meV_per_magnetic_atom": -3.6}, {"order": "parallel spins", "energy_meV_per_magnetic_atom": 0}, {"order": "spins opposed in none of the Mn–Mn pairs at 2.87 Å, all at 4.70 Å and all at 4.71 Å", "energy_meV_per_magnetic_atom": 0.4}, {"order": "spins opposed in all of the Mn–Mn pairs at 2.87 Å, all at 4.70 Å and all at 4.71 Å", "energy_meV_per_magnetic_atom": 10.6}]}, "ground_state": {"method": "r²SCAN+U+rVV10", "program": "dft", "energy_above_hull_meV_per_atom": 75}, "notes_on_the_results": {"notes": ["By their coarse meshes of k-points, the list's energies can be several meV off.", "Spins are parallel out to 4.69 Å, and opposed in all of the Mn–Mn pairs at 4.71 Å and in none at 5.03 Å. The spins form (100) layers 1.9 to 4.1 Å apart, two up and two down.", "This is the lowest state found from 18 collinear starts. The list's distances and energies, per Mn, are from rougher runs with fewer k-points, on the structure relaxed from parallel spins. With the two compared states relaxed and with the full k-points, this state lies 3.8 meV per Mn below parallel spins. The list leaves out further states, from +11.2 up."]}}